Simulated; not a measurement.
{"formula": "K2Li2SeS", "space_group": "P4mm", "property": "relaxed structure and formation energy", "method": {"name": "r²SCAN", "program": "dft", "known_error": "On compounds other than oxides and halides in our tests, it missed measured formation enthalpies by 0.06 eV per atom and volumes by 1.6% on average. Its competing phases and elements may have used any of our builds. Put on one zero, their energies agreed within 0.13 meV per atom in nine of ten, but about one magnetic run in fifty ended in another state."}, "notes": ["A learned potential took the relaxation's first steps, and DFT finished it. No distortion of lower symmetry was looked for, except any that an order of spins or orbitals brings, so the crystal may be unstable against one.", "The hull is built from a list of measured and predicted phases of these elements, in the same method. Most of those were relaxed by a learned potential and then loosely by DFT, which in a few left the potential's cell as it was.", "A label such as K1 counts that element's sites, in the structure's order.", "The formation energy is relative to bcc K, bcc Li, trigonal Se and orthorhombic S₈.", "Our list of phases has no other structure of this formula, so none was compared.", "The gap in r²SCAN is typically 20 to 30% too narrow, by our tests."], "values": {"formation_energy_eV_per_atom": -1.414, "energy_above_hull_meV_per_atom": 6, "cohesive_energy_eV_per_atom": 3.14, "band_gap_eV": 3.43, "gap_is_direct": false, "least_direct_gap_eV": 3.46, "density_g_per_cm3": 2.45, "volume_Å3_per_atom": 22.94, "magnetic_order": "none", "dimensions_of_bonding": 3, "is_polar": true, "nearest_neighbours_Å": {"Li–S": 2.55, "Li–Se": 2.61, "K–Li": 3.21, "K–Se": 3.3}, "neighbours": {"K1": "4 Li at 3.21 Å, 4 S at 3.28 Å, 2 Se at 3.36 and 3.74 Å and 4 K at 3.85 Å [KS₄Se₂ octahedron, uneven bonds, angles 72 to 108°]", "K2": "4 Se at 3.30 Å, 1 S at 3.31 Å, 4 Li at 3.33 Å and 4 K at 3.85 Å [1 more S at 3.79 Å]", "Li": "2 S at 2.55 Å, 2 Se at 2.61 Å, 4 Li at 3.11 Å and 2 K at 3.21 Å [LiS₂Se₂ tetrahedron, angles 106 to 119°]", "Se": "4 Li at 2.61 Å and 5 K (4 at 3.30 and 1 at 3.36 Å)", "S": "4 Li at 2.55 Å and 5 K (4 at 3.28 and 1 at 3.31 Å)"}, "lowest_mixture_of_other_formulas": [{"formula": "KLiS", "space_group": "P4/nmm", "share_of_atoms": 0.5, "formation_energy_eV_per_atom": -1.428, "structure_is_from": "the Materials Project"}, {"formula": "KLiSe", "space_group": "P4/nmm", "share_of_atoms": 0.5, "formation_energy_eV_per_atom": -1.412, "structure_is_from": "the Materials Project"}], "energy_above_that_mixture_meV_per_atom": 6}, "structure": {"cell": {"a": 4.404, "c": 7.097}, "sites": [["K", "1a", 0, 0, 0], ["K", "1b", 0.5, 0.5, 0.3196], ["Li", "2c", 0.5, 0, 0.6718], ["Se", "1a", 0, 0, 0.4733], ["S", "1b", 0.5, 0.5, 0.8536]], "relaxed_in": "r²SCAN", "before_relaxation": {"source": "a calculated one from the Open Quantum Materials Database", "space_group": "P4mm", "cell": {"a": 4.392, "c": 7.111}, "sites": [["K", "1a", 0, 0, 0], ["K", "1b", 0.5, 0.5, 0.318], ["Li", "2c", 0.5, 0, 0.6712], ["Se", "1a", 0, 0, 0.4701], ["S", "1b", 0.5, 0.5, 0.8522]]}}, "notes_on_the_results": {"notes": ["Through its 2 Se and 2 S, Li shares edges with 4 Li, and corners with 4 Li (Li–Se/S–Li 115 to 119°). That count leaves out K.", "No moments survive from a start with parallel spins.", "The band gap is indirect, from Z to Γ. The least direct gap lies at Γ."]}, "run_times": {"relaxation_and_ground_state": ["The learned potential PET-MAD, first guess at the structure, which DFT may not use (6 atoms): 12 s on 4 vCPUs (AMD EPYC).", "r²SCAN single point, 2 runs (6 atoms): 7 s (294 k-points) and 8 s (64 k-points, spin-polarised) on 4 vCPUs (AMD EPYC).", "r²SCAN relaxation (6 atoms, 64 k-points, 4 steps): 7 s on 4 vCPUs (AMD EPYC).", "r²SCAN single point with band energies, 2 runs (6 atoms, 64 k-points): 6 s (bands at 11 k-points) and 9 s (bands at 64 k-points) on 4 vCPUs (AMD EPYC).", "Together these used 3.3 vCPU-minutes."]}}